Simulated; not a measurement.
{"formula": "BaNiCuP2", "space_group": "I-4m2", "property": "plasma frequency and Fermi velocity", "method": {"name": "r²SCAN", "program": "The DFT code and BoltzTraP2 26.3.1", "known_error": "In our tests on 28 metals, its plasma frequencies missed the measured ones by 13% in the median and were mostly too high, most of all in the magnets Fe and FeSn, at 1.7 and 2.6 times the measured."}, "notes": ["BoltzTraP2 interpolated the bands from 210 irreducible k-points. The sums over the Fermi surface are at 300 K, without spin–orbit coupling. The plasma frequency is Drude's, unscreened. All electrons are taken to have one mean free path λ, which isn't calculated. Correlations that make electrons heavier are left out."], "structure": {"cell": {"a": 3.976, "c": 11.908}, "sites": [["Ba", "2a", 0, 0, 0], ["Ni", "2c", 0, 0.5, 0.25], ["Cu", "2d", 0, 0.5, 0.75], ["P", "4e", 0, 0, 0.3443]], "relaxed_in": "r²SCAN", "starting_structure": "a calculated one from the Alexandria database"}, "values": {"plasma_frequency_eV": 4.43, "rms_fermi_velocity_1e5_m_per_s": 4.92, "resistivity_times_mean_free_path_1e-16_ohm_m2": 13.0, "lowest_plasma_frequency_eV": 2.95, "highest_plasma_frequency_eV": 5.01, "resistivity_times_mean_free_path_along_best_axis_1e-16_ohm_m2": 10.2, "resistivity_times_mean_free_path_along_worst_axis_1e-16_ohm_m2": 29.1}, "ground_state": {"method": "r²SCAN", "program": "dft", "energy_above_hull_meV_per_atom": 35, "magnetic_order": "none"}, "notes_on_the_results": {"notes": ["The plasma frequency is 5.01 eV in the ab plane and 2.95 along c, with a root mean square of 4.43. On their own k-mesh, these sums have 0.58 states per eV and atom at the Fermi level.", "The resistivity times λ is 10.2 × 10⁻¹⁶ Ω m² in the ab plane and 29.1 along c, with a harmonic mean of 13.0."]}, "run_times": {"this_property": ["r²SCAN single point with band energies, 3 runs (5 atoms, 512 k-points): from 17 s (bands at 87 k-points) to 35 s (bands at 320 k-points) on 4 vCPUs (AMD EPYC), summing to 77 s.", "BoltzTraP2, band interpolation and Boltzmann transport, 2 runs (5 atoms, 4 bands): 5 s (87 irreducible k-points) and 5 s (210 irreducible k-points) on 4 vCPUs (Intel Xeon).", "Together these used 5.8 vCPU-minutes."]}}